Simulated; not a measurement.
{"fragment": "SiHCl3", "formula": "SiHCl3", "covered_by": "Me-amd*, 5 in the cell, or 3.2 a nm²", "abbreviations": {"Me-amd": "N,N'-dimethylacetamidinate, C4H9N2"}, "face": "CoSi(100)", "about": "Part of a network of reactions for the thermal atomic layer deposition of CoSi on itself. The slab was cut from the crystal at rev-vdW-DF2's lattice (a = 4.419 Å), and is 7.5 Å thick, with its lowest 50% of atoms held and Co and Si outermost. In rev-vdW-DF2 it had the lowest surface energy, by only 1 to 3%, of 29 endings of 6 low-index faces that aren't polar, each in its smallest cell, at chemical potentials midway between those of the film's equilibria with its two neighbouring solids. In rev-vdW-DF2's tests of this slab with Cl, CO and an adatom, a finer k-mesh than the energies' moved an energy of adsorption by up to 0.008 eV (0.5%), a wider cell (where the site was the same) by 0.005 eV (0.3%), and more held layers by 0.01 eV (0.7%), where the percentages are of those energies' mean size. The clean slab has no moment in rev-vdW-DF2, but r²SCAN+rVV10 has a magnetic state that is 20 meV an atom lower, which isn't used.", "method": "Plane-wave PAW DFT in our DFT code. rev-vdW-DF2 made the structures and vibrations, from starts that learned potentials proposed, and r²SCAN+rVV10, optB88-vdW and RPBE are single points on those structures. optB88-vdW is close kin to rev-vdW-DF2, so their agreement shows little. RPBE has no dispersion, so it binds large fragments too weakly, to the slab and to each other. A star marks what is adsorbed. Energies are electronic, with no zero-point energy unless they say so. PET-MAD ran with D3 dispersion. The slab is Co64Si64, with its lowest 64 atoms held, in a cell of 1.56 nm² by 27.5 Å, with a dipole correction. Its k-mesh is 2×2 shifted for structures and 2×2 shifted for energies, which are extrapolated from a Gaussian smearing of 0.2 eV. Each energy had a search for lower electronic states. rev-vdW-DF2's also tested for a magnet, and the other methods have spin only where it found one. In a bond or a structure the slab's atoms are marked (s) and the layer's (l), and z is from the slab's highest atom under the layer alone. Atoms count as bonded within 1.22 times the sum of their covalent radii plus 0.1 Å, and hollows of different stacking aren't told apart. Wavenumbers are with the slab held still, so by the reduced mass the stretch of a bond to one of its atoms is too low, by up to about half where that atom is much the lighter. The layer is held still too, so the stretch of a heavy atom's bond to one of its light atoms can be several times too low. The layer's copies are spectators, and whatever the equation names is added to them. Every structure has that same count, which stay whole on the slab but are arranged anew, and its energy is taken against the layer alone, as its own search arranged it, which needn't be the lowest way. What is added can squeeze the spectators into the rest of a small cell, which can cost more than on a wide face at this coverage. Only a metal atom that is added, bare or in a complex, may bond to spectators, and not if one of its ligands is their like. Any other bond to one counts as another species, and so as another step. Whether such a layer would form, or last at a process's temperature, isn't tested here.", "the_layer_alone_in_rev-vdW-DF2": {"copies_by_their_bonds": {"N to 1 Co; N to 1 Si": 5}}, "known_errors": ["Against 9 binding energies of H, O and small molecules on Ru, Rh and Ir, derived from measurements, the mean absolute error was 0.33 eV (29% of the mean size) in rev-vdW-DF2, 0.49 (43%) in r²SCAN+rVV10, 0.33 (29%) in optB88-vdW and 0.29 (25%) in RPBE. In rev-vdW-DF2, all of them were too strong. RPBE's error is mostly that of NH₃ and two alkanes, which it binds too weakly or not at all. In rev-vdW-DF2, 7 differences between them of over 0.2 eV (0.61 on average) were 25% off, and 100% had the right sign. So rev-vdW-DF2 missed our pass mark (0.2 eV and 25%, with differences under 50% off and 85% right in sign). Trends between faces are barely tested. No measured case had a halogen, a precursor or a large ligand, or was on Mo or a compound.", "That check is of clean faces. Among spectators only two values were checked, water's binding among O on Ru and CO's barrier to burning among O on Rh (with 0.44 of a layer, against the measured 0.5), and the mean absolute error was 0.18 eV (20% of the mean size) in rev-vdW-DF2, 0.33 (37%) in r²SCAN+rVV10, 0.18 (21%) in optB88-vdW and 0.27 (30%) in RPBE. These are too few for a pass.", "A lower arrangement may exist. A fragment that is no step's reactant has seldom had such a start.", "Of 161 random states and tops on covered faces, a search twice as long from another seed found one lower by over 0.1 eV for 29 (18%), by 1.12 eV at most, and only a higher one for 25. It found one for 1 of the 2 that had none.", "In 14 random cases with no spin in the narrower cells, VASP's r²SCAN+rVV10 gave the saddles' heights over their two ends within 0.008 eV of this program's on average (1.0% of their mean size), and 0.04 eV at worst."], "search": "The learned potential PET-MAD relaxed 56 starts, and then 48 changes to the lowest. The starts brought the free molecule down onto the layer or into a hole in it, or took its poses from the clean face, so a lower form may lie behind a barrier. Some were set aside, as it bonded to a spectator (1 start); a spectator rose out of contact with the slab (1 start). Another learned potential relaxed the lowest again. DFT relaxed 4 of the proposed structures.", "reaction": "SiHCl3(g) → SiHCl3*", "its_energy_eV": {"covered": {"rev-vdW-DF2": -0.56, "r²SCAN+rVV10": -0.59, "optB88-vdW": -0.73, "RPBE": 0.05, "range": "0.78 eV, 162% of their mean size (0.17 eV without RPBE)", "signs": "differ, but only by RPBE's"}, "clean": {"r²SCAN+rVV10": -1.27, "optB88-vdW": -1.19, "RPBE": 0.01}}, "rise_from_the_clean_face_eV": {"r²SCAN+rVV10": 0.67, "optB88-vdW": 0.47, "RPBE": 0.04, "signs": "agree"}, "in_rev-vdW-DF2": {"bonded": "it lies clear of the slab", "bonded_on_the_clean_face": "Si to 1 Co; Cl to 1 Co (×2)", "bonds_to_the_slab_Å": "none, and the nearest contact is 4.60 Å", "own_bonds_Å": {"Cl1–Si2": 2.04, "Si2–H3": 1.48, "Si2–Cl4": 2.05, "Si2–Cl5": 2.05}, "bader_charge_e": -0.01, "bader_charges_e": {"Cl1": -0.73, "Si2": 2.8, "H3": -0.61, "Cl4": -0.73, "Cl5": -0.73}, "work_function_eV": {"the_layer_alone": 2.56, "with_it": 2.76}, "wavenumbers_cm-1": "20 23 34 36 39 54 167 167 236 463 560 565 764 783 2240", "to_the_nearest_spectators_Å": ["H3–H(l) 2.48", "Cl5–H(l) 2.97", "Cl1–H(l) 3.04"], "structure_Å": "Cl1 0.00 0.00 4.73; Si2 1.83 0.73 5.27; H3 2.64 1.05 4.08; Cl4 1.58 2.42 6.40; Cl5 2.82 -0.67 6.40; H(l) 4.81 1.33 2.91; H(l) 3.68 -2.71 4.43; H(l) -1.55 -0.87 2.27"}, "notes": ["Some of the clean face's values are from a cell of another width.", "SiHCl3* is bound differently on the clean face (Si to 1 Co; Cl to 1 Co (×2)), so the two faces' values are of unlike states."], "doubts": ["Some of these results are doubtful; see the notes after them."], "notes_on_the_results": {"doubts": ["SiHCl3* on the clean face has a pose 0.54 eV lower in rev-vdW-DF2 that counts as broken, though its Si–H distance is only 1.91 Å, so its energy depends on where a bond is taken to end.", "In rev-vdW-DF2 4 of 5 starts of SiHCl3* on the clean face didn't stay as they were. The lowest of those became SiCl3* + H*, 0.54 eV below the given state, which may be short-lived.", "On PET-MAD 16 of 112 starts of SiHCl3* on the clean face broke up, so it may split as it lands. Its state is only the lowest that stayed whole."]}, "run_times": ["a search for a fragment's layers with the learned potential PET-MAD (248 atoms): 10,028 s on 16 vCPUs (AMD EPYC).", "anneals by molecular dynamics, and relaxations with a learned potential, and not DFT (203 atoms): 44 s on one shared H100.", "relaxations with a learned potential, and not DFT, 2 runs (203 to 208 atoms): 2 to 4 s each on one shared H100.", "rev-vdW-DF2 relaxation of a slab in our DFT code, 8 runs (203 to 208 atoms): 464 to 2,575 s each on 16 vCPUs (AMD EPYC, Intel Xeon).", "rev-vdW-DF2 single point on a slab in our DFT code, with a search for lower electronic states, 3 runs (203 to 208 atoms): 127 to 2,764 s each on 16 vCPUs (AMD EPYC, Intel Xeon).", "a search for a fragment's poses with the learned potential PET-MAD (133 atoms): 1,006 s on 16 vCPUs (AMD EPYC).", "a search for a fragment's poses among spectators with the learned potential PET-MAD (208 atoms): 2,064 s on 16 vCPUs (Intel Xeon).", "r²SCAN+rVV10 single point on a slab in our DFT code, with a search for lower electronic states, 2 runs (203 to 208 atoms): 392 to 444 s each on 16 vCPUs (Intel Xeon).", "optB88-vdW single point on a slab in our DFT code, with a search for lower electronic states, 2 runs (203 to 208 atoms): 67 to 118 s each on 16 vCPUs (AMD EPYC).", "RPBE single point on a slab in our DFT code, with a search for lower electronic states, 2 runs (203 to 208 atoms): 82 s each on 16 vCPUs (AMD EPYC, Intel Xeon).", "rev-vdW-DF2 force constants of an adsorbate by finite differences in our DFT code (208 atoms): 1,094 s on 16 vCPUs (AMD EPYC)."]}